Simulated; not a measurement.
{"formula": "NiRhF6", "space_group": "R-3", "property": "surface energy and band edges", "of": {"face": "(0 1 -1 2)", "termination": "half a plane of F, with 2 F at 1.25 Å and NiRh at 1.78 Å beneath it as cut"}, "method": {"name": "r²SCAN on a slab, with HSE06 for the band edges that are marked so", "program": "dft", "known_error": "Magnets with a gap are untested, and on ten faces of other crystals ionisation energies were on average 0.8 eV too low in r²SCAN and 0.4 eV off in HSE06, and up to 1.7 and 1.1 too low."}, "notes": ["The slab was started in the crystal's magnetic order, and no other was tried at the face.", "The band edges are the crystal's own, and leave out the face's states in the gap.", "The moments are sizes, for each element's outermost atoms, however deep those lie. Each is within a sphere whose radius is about 0.4 of its atom's shortest bond, so a change in that bond at the face changes the value by that alone.", "The cut leaves half of one plane on each side, and a face that ends in a whole plane can have very different values.", "The cut breaks 7.7 Ni–F (1.96 Å) bonds per nm², for the two new faces together.", "The slab's atoms weren't shaken in DFT, so any distortion that orders the orbitals at the face may have been missed. In our tests with a U on six faces whose ions have a choice of orbitals, shaking lowered two surface energies, by 12 and 23%.", "The slab is bare and stoichiometric. A learned potential (PET-OMat) chose its cut and starting positions, from which r²SCAN relaxed it, with its middle held. A reconstruction may have been missed.", "The remaining notes are on the crystal's structure and ground state.", "r²SCAN can choose the wrong magnetic order, or give one to a crystal that really has none."], "caution": "Some of these results are doubtful; see the notes after them.", "values": {"surface_energy_J_per_m2": 0.46, "ionisation_energy_eV": 8.31, "electron_affinity_eV": 8.07, "ionisation_energy_hse06_eV": 9.8, "electron_affinity_hse06_eV": 7.83, "gap_at_face_eV": 0.13, "filled_surface_states_above_valence_top_eV": 0.12, "tensile_surface_stress_averaged_over_directions_N_per_m": 0.4, "outer_atoms_move_out_from_slab_middle_A": {"F": 0.01}, "moment_within_spheres_of_topmost_atoms_μB": {"Rh": 0.55, "Ni": 1.69}, "their_moment_within_spheres_in_the_crystal_μB": {"Rh": 0.55, "Ni": 1.77}}, "structure": {"cell": {"a": 4.917, "c": 13.47}, "sites": [["Ni", "3a", 0, 0, 0], ["Rh", "3b", 0, 0, 0.5], ["F", "18f", 0.0066, 0.3579, 0.2503]], "relaxed_in": "r²SCAN", "starting_structure": "a calculated one from the Materials Project", "slab": {"atoms": 40, "thickness_A": 18.0, "surface_cell": {"a": 4.92, "b": 5.31, "gamma": 90.0}}}, "ground_state": {"method": "r²SCAN", "program": "dft", "energy_above_hull_meV_per_atom": 0, "magnetic_order": "ferromagnetic"}, "notes_on_the_results": {"notes": ["HSE06 was run on a mesh that is coarse for a slab with no gap, so its band edges are less sure.", "In r²SCAN+U (U = 2.4 eV on Ni) the crystal has a gap of 0.46 eV. Here it's relaxed and cut without the U, which our slabs keep only for closed shells, or for magnets with a clear gap. The slab's d or f electrons may still have settled in other orbitals than the crystal's, which isn't checked directly.", "The remaining notes are on the crystal's structure and ground state.", "Without a U, the gap in r²SCAN of a compound with moments on an open d shell can be several times too narrow.", "The ground state leaves out spin–orbit coupling, which is strong on Rh, and can change or remove the moments, and with them the order and any gap."]}, "run_times": {"this_property": ["The learned potential PET-OMat, first guess at the structure, which DFT may not use (8 atoms): 8 s on 4 vCPUs (Intel Xeon).", "The learned potential PET-OMat, screening and relaxations of candidate slabs, 3 runs (at most 96 atoms): from 69 s (1 face) to 5.6 min (14 faces) on 16 vCPUs (Intel Xeon), summing to 8.5 min.", "r²SCAN relaxation in a fixed cell, 10 runs (spin-polarised, cell with vacuum): from 27 s (24 atoms, 25 k-points, 6 steps) to 4.5 min (80 atoms, 40 k-points, 4 steps) on 16 vCPUs (AMD EPYC), summing to 17 min.", "r²SCAN single point, 15 runs (spin-polarised): from 17 s (24 atoms, 25 k-points, cell with vacuum) to 6.9 min (80 atoms, 77 k-points, cell with vacuum) on 16 vCPUs (AMD EPYC), summing to 28 min.", "r²SCAN single point, 2 runs (8 atoms, spin-polarised): 26 s (288 k-points) and 43 s (360 k-points) on 4 vCPUs (AMD EPYC).", "r²SCAN single point with band energies, 2 runs (spin-polarised, cell with vacuum): 94 s (40 atoms, 36 k-points, bands at 38 k-points) and 9.6 min (80 atoms, 77 k-points, bands at 29 k-points) on 16 vCPUs (AMD EPYC).", "r²SCAN single point with band energies, 2 runs (8 atoms, bands at 1 k-point, spin-polarised): 8 s (98 k-points) and 12 s (6×6×6 k-mesh) on 4 vCPUs (AMD EPYC).", "HSE06 single point with band energies (8 atoms, 98 k-points, bands at 5 k-points, spin-polarised): 21 s on 16 vCPUs (AMD EPYC).", "HSE06 single point, 2 runs (24 atoms, spin-polarised, cell with vacuum): 30 min (16 k-points) and 2.1 h (25 k-points) on 16 vCPUs (AMD EPYC).", "HSE06 single point, unfinished (48 atoms, 15 k-points, spin-polarised, cell with vacuum): 5.4 h on 16 vCPUs (AMD EPYC).", "Together these used 146 vCPU-hours.", "These runs were for 4 cuts of its faces together."]}}